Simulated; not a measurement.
{"formula": "MnGaTaO6", "space_group": "P4_2nm", "property": "altermagnetism and spin splitting", "method": {"name": "r²SCAN+U (U = 1.7 eV on Mn)", "program": "dft", "known_error": "Its classing of a given order agreed with a second analysis for all 137 antiferromagnets in our tests, so it is as sure as the calculated order and structure."}, "notes": ["The values leave out spin–orbit coupling.", "The remaining notes are on the crystal's structure and ground state.", "In our tests on oxides, the gap in r²SCAN with a U missed measured ones by 0.5 eV on average, and was about as often too wide as too narrow.", "r²SCAN+U can choose the wrong magnetic order, or give one to a crystal that really has none."], "values": {"is_altermagnet": false, "largest_spin_moment_within_a_sphere_μB": 2.62, "best_other_order_less_best_altermagnet_meV_per_magnetic_atom": -6.7}, "structure": {"cell": {"a": 4.565, "c": 8.905}, "sites": [["Mn", "2a", 0, 0, 0], ["Ga", "2a", 0, 0, 0.3319], ["Ta", "2a", 0, 0, 0.6653], ["O", "4c", 0.1912, 0.1912, 0.1617], ["O", "4c", 0.1933, 0.1933, 0.8374], ["O", "4c", 0.2044, 0.2044, 0.5012]], "relaxed_in": "r²SCAN+U (U = 1.7 eV on Mn)", "starting_structure": "a calculated one from the Alexandria database"}, "ground_state": {"method": "r²SCAN+U", "program": "dft", "energy_above_hull_meV_per_atom": 26, "magnetic_order": "antiferromagnetic"}, "notes_on_the_results": {"notes": ["In the calculated order, spins are opposed in all of the Mn–Mn pairs at 4.56 Å and in half at 5.50 Å. The real crystal's pattern can be another.", "It isn't an altermagnet, since a translation takes one spin's atoms to the other's, which makes the two spins' bands the same at every k-point. Of the orders that were searched, the best altermagnet lies 6.7 meV per Mn higher. That compares the best order of each sort on the structure and k-points of the search's rougher runs, and so leaves out what each gains by relaxing."]}}